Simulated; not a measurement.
{"formula": "CoRh2Ir8", "space_group": "C2/m", "property": "altermagnetism and spin splitting", "method": {"name": "r²SCAN", "program": "dft", "known_error": "Its classing of a given order agreed with a second analysis for all 137 antiferromagnets in our tests, so it is as sure as the calculated order and structure."}, "notes": ["In the calculated order, spins are parallel out to 3.81 Å, and opposed in all of the Co–Co pairs at 6.03 Å and in half at 7.13 Å. The real crystal's pattern can be another.", "The values leave out spin–orbit coupling.", "The remaining notes are on the crystal's structure and ground state.", "r²SCAN puts the magnetic metals Cr, Fe and Co too low in energy beside many of their compounds, so one that has been made can seem unstable, most of all where that element is among its competing phases.", "r²SCAN can give a metal moments that are too large, or that the real one lacks, and can choose the wrong order."], "structure": {"cell": {"a": 13.746, "b": 3.814, "c": 6.027, "beta": 105.22}, "sites": [["Co", "2a", 0, 0, 0], ["Rh", "4i", 0.2721, 0, 0.3611], ["Ir", "4i", 0.0902, 0, 0.4543], ["Ir", "4i", 0.1801, 0, 0.9068], ["Ir", "4i", 0.3648, 0, 0.8204], ["Ir", "4i", 0.4559, 0, 0.2693]], "relaxed_in": "r²SCAN", "starting_structure": "a calculated one from the Alexandria database"}, "values": {"is_altermagnet": false, "largest_spin_moment_within_a_sphere_μB": 1.97}, "ground_state": {"method": "r²SCAN", "program": "dft", "energy_above_hull_meV_per_atom": 14, "magnetic_order": "antiferromagnetic"}, "notes_on_the_results": {"notes": ["It isn't an altermagnet, since a translation takes one spin's atoms to the other's, which makes the two spins' bands the same at every k-point. None of the orders that were searched is one."]}}